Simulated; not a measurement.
{"formula": "V2CoIrSi2", "space_group": "Pm", "property": "electric field gradients and quadrupole couplings", "method": {"name": "r²SCAN", "program": "dft", "known_error": "These runs use's own PAW data, which differ from the ground state's."}, "notes": ["The gradients are for atoms at rest. Vzz is the tensor's principal value of largest size. A coupling is the size of eQVzz/h, for the isotope's tabulated quadrupole moment Q (Stone, IAEA, INDC(NDS)-0833, 2021). A site's number counts its element's sites in the structure's order.", "Spin–orbit coupling is left out, which can move the gradients at and beside Ir. In our tests it moved some heavy elements' by next to nothing, and Bi's in Bi₂Se₃ by over half.", "The remaining notes are on the crystal's structure and ground state.", "r²SCAN puts the magnetic metals Cr, Fe and Co too low in energy beside many of their compounds, so one that has been made can seem unstable, most of all where that element is among its competing phases.", "In an intermetallic compound, boride, carbide or silicide of a transition metal, the gap in r²SCAN can be too wide as well as too narrow."], "caution": "Some of these results are doubtful; see the notes after them.", "structure": {"cell": {"a": 6.819, "b": 3.918, "c": 13.028, "beta": 99.68}, "sites": [["V", "1a", 0, 0, 0], ["V", "1a", 0.237, 0, 0.749], ["V", "1a", 0.4857, 0, 0.5031], ["V", "1a", 0.7448, 0, 0.2402], ["V", "1b", 0.0113, 0.5, 0.5061], ["V", "1b", 0.2445, 0.5, 0.2396], ["V", "1b", 0.5037, 0.5, 0.0068], ["V", "1b", 0.7666, 0.5, 0.7592], ["Co", "1a", 0.1857, 0, 0.5662], ["Co", "1a", 0.6882, 0, 0.0617], ["Co", "1a", 0.9418, 0, 0.8177], ["Co", "1b", 0.1859, 0.5, 0.06], ["Ir", "1a", 0.4328, 0, 0.3093], ["Ir", "1b", 0.4384, 0.5, 0.8161], ["Ir", "1b", 0.688, 0.5, 0.5677], ["Ir", "1b", 0.936, 0.5, 0.3109], ["Si", "1a", 0.1239, 0, 0.3822], ["Si", "1a", 0.3704, 0, 0.1169], ["Si", "1a", 0.6366, 0, 0.8806], ["Si", "1a", 0.8835, 0, 0.632], ["Si", "1b", 0.1209, 0.5, 0.8795], ["Si", "1b", 0.3656, 0.5, 0.6264], ["Si", "1b", 0.624, 0.5, 0.3777], ["Si", "1b", 0.8737, 0.5, 0.1176]], "relaxed_in": "r²SCAN", "starting_structure": "a calculated one from the Open Quantum Materials Database"}, "values": {"sites": {"V1": {"Vzz_1e21_V_per_m2": 0.29, "asymmetry": 0.42, "isotope": "51V", "quadrupole_coupling_size_MHz": 0.366, "highest_NQR_line_MHz": 0.077}, "V2": {"Vzz_1e21_V_per_m2": 0.46, "asymmetry": 0.36, "isotope": "51V", "quadrupole_coupling_size_MHz": 0.582, "highest_NQR_line_MHz": 0.123}, "V3": {"Vzz_1e21_V_per_m2": -0.77, "asymmetry": 0.74, "isotope": "51V", "quadrupole_coupling_size_MHz": 0.971, "highest_NQR_line_MHz": 0.196}, "V4": {"Vzz_1e21_V_per_m2": 0.58, "asymmetry": 0.26, "isotope": "51V", "quadrupole_coupling_size_MHz": 0.724, "highest_NQR_line_MHz": 0.154}, "V5": {"Vzz_1e21_V_per_m2": 0.55, "asymmetry": 0.5, "isotope": "51V", "quadrupole_coupling_size_MHz": 0.697, "highest_NQR_line_MHz": 0.145}, "V6": {"Vzz_1e21_V_per_m2": 0.7, "asymmetry": 0.17, "isotope": "51V", "quadrupole_coupling_size_MHz": 0.884, "highest_NQR_line_MHz": 0.189}, "V7": {"Vzz_1e21_V_per_m2": 0.66, "asymmetry": 0.83, "isotope": "51V", "quadrupole_coupling_size_MHz": 0.828, "highest_NQR_line_MHz": 0.164}, "V8": {"Vzz_1e21_V_per_m2": 0.41, "asymmetry": 0.53, "isotope": "51V", "quadrupole_coupling_size_MHz": 0.513, "highest_NQR_line_MHz": 0.107}, "Co1": {"Vzz_1e21_V_per_m2": 0.37, "asymmetry": 0.31, "isotope": "59Co", "quadrupole_coupling_size_MHz": 3.78, "highest_NQR_line_MHz": 0.802}, "Co2": {"Vzz_1e21_V_per_m2": -1.04, "asymmetry": 0.17, "isotope": "59Co", "quadrupole_coupling_size_MHz": 10.6, "highest_NQR_line_MHz": 2.27}, "Co3": {"Vzz_1e21_V_per_m2": 0.25, "asymmetry": 0.61, "isotope": "59Co", "quadrupole_coupling_size_MHz": 2.56, "highest_NQR_line_MHz": 0.526}, "Co4": {"Vzz_1e21_V_per_m2": -0.91, "asymmetry": 0.05, "isotope": "59Co", "quadrupole_coupling_size_MHz": 9.22, "highest_NQR_line_MHz": 1.98}, "Ir1": {"Vzz_1e21_V_per_m2": 0.7, "asymmetry": 0.38, "Vzz_axis": "along a", "isotope": "191Ir", "quadrupole_coupling_size_MHz": 13.7, "highest_NQR_line_MHz": 7.04}, "Ir2": {"Vzz_1e21_V_per_m2": -3.23, "asymmetry": 0.63, "Vzz_axis": "at 48° to its shortest bond (to Si)", "isotope": "191Ir", "quadrupole_coupling_size_MHz": 63.8, "highest_NQR_line_MHz": 33.9}, "Ir3": {"Vzz_1e21_V_per_m2": -3.14, "asymmetry": 0.06, "Vzz_axis": "at 54° to its shortest bond (to Si)", "isotope": "191Ir", "quadrupole_coupling_size_MHz": 62.0, "highest_NQR_line_MHz": 31.0}, "Ir4": {"Vzz_1e21_V_per_m2": -1.21, "asymmetry": 0.13, "Vzz_axis": "at 38° to its shortest bond (to Si)", "isotope": "191Ir", "quadrupole_coupling_size_MHz": 23.8, "highest_NQR_line_MHz": 11.9}, "Si1": {"Vzz_1e21_V_per_m2": 0.25, "asymmetry": 0.16}, "Si2": {"Vzz_1e21_V_per_m2": -0.38, "asymmetry": 0.54}, "Si3": {"Vzz_1e21_V_per_m2": -0.39, "asymmetry": 0.05}, "Si4": {"Vzz_1e21_V_per_m2": 0.32, "asymmetry": 0.69}, "Si5": {"Vzz_1e21_V_per_m2": -0.54, "asymmetry": 0.49}, "Si6": {"Vzz_1e21_V_per_m2": -0.21, "asymmetry": 0.38}, "Si7": {"Vzz_1e21_V_per_m2": 0.22, "asymmetry": 0.61}, "Si8": {"Vzz_1e21_V_per_m2": 0.47, "asymmetry": 0.67}}}, "ground_state": {"method": "r²SCAN", "program": "dft", "energy_above_hull_meV_per_atom": 65, "magnetic_order": "none"}, "notes_on_the_results": {"notes": ["By Löwdin's projections in the DFT code, Ir2's d orbitals hold 7.98 electrons, and dxy + dx²−y² − (dxz + dyz)/2 − dz² is +0.03, with z along the axis of Vzz; Ir3's d orbitals hold 7.98 electrons, and dxy + dx²−y² − (dxz + dyz)/2 − dz² is +0.03, with z along the axis of Vzz; Ir4's d orbitals hold 7.98 electrons, and dxy + dx²−y² − (dxz + dyz)/2 − dz² is −0.01, with z along the axis of Vzz. These counts move charge from anions to cations, so they compare only between sites with like neighbours, and to about 0.03 electron. A positive imbalance makes Vzz more positive, but uneven p orbitals, which aren't counted, often outweigh it.", "The gradient at Ir1, Ir2, Ir3 and Ir4 is less sure than the known error says.", "Where the asymmetry is near 1, Vzz's sign and axis say little."]}, "run_times": {"this_property": ["r²SCAN single point with electric field gradients (24 atoms, 120 k-points): 96 s on 4 vCPUs (Intel Xeon).", "r²SCAN single point (24 atoms, 120 k-points): 35 s on 16 vCPUs (AMD EPYC).", "Together these used 16 vCPU-minutes."]}}